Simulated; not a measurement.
{"formula": "CeFe4P12", "space_group": "Im-3", "property": "point defect", "of": {"defect": "Si on P's site"}, "method": {"name": "HSE06 supercell at one k-point, with the atoms held where r²SCAN left them after a search in PBEsol, and corrected for its size", "program": "VASP 6.6.1, with our DFT code for the band gap and the permittivities, and pydefect 0.10.1 for the correction"}, "notes": ["Charges from +1 to −1 were calculated, in a supercell of 68 atoms whose images lie 11.0 Å apart. There, at one mean-value k-point, away from Γ, VASP relaxed nine defect structures with PBEsol, and then, with r²SCAN, the best at each charge that the defect held. A relaxation stops, often at its first step in the second functional, once it is predicted to gain under 4 meV more in the first or 8 meV in the second, and that gain is counted. One that runs out of steps may have up to 50 meV left. The size correction (after Kumagai and Oba) uses a static permittivity of 38.", "Only the nearest neighbours are listed, so longer bonds may be left out.", "HSE06 may make the gap of a non-magnetic compound of Fe far too wide, as it does pyrite's by over 1 eV, so levels may lie nearer one edge or both than is given.", "The remaining notes are on the crystal's structure and ground state.", "r²SCAN leaves the 4f electron of trivalent Ce at the Fermi level, which can make an insulator a metal. A partly filled 4f shell has several states in r²SCAN, and a calculation can end in one that is up to 0.1 eV per atom above the lowest."], "caution": "Some of these results are doubtful; see the notes after them.", "values": {"host_band_gap_eV": 1.15, "stable_charges": null, "transition_levels": [{"charges": "0/-1", "above_valence_band_eV": null, "below_conduction_band_eV": null}]}, "structure": {"cell": {"a": 7.761}, "sites": [["Ce", "2a", 0, 0, 0], ["Fe", "8c", 0.25, 0.25, 0.25], ["P", "24g", 0, 0.151, 0.3513]], "relaxed_in": "r²SCAN", "starting_structure": "a calculated one from the Materials Project"}, "ground_state": {"method": "r²SCAN", "program": "our DFT code", "energy_above_hull_meV_per_atom": 0, "magnetic_order": "none"}, "notes_on_the_results": {"notes": ["VASP then ran HSE06 on two of the defect's structures and on the perfect cell, with the atoms held. Those are the states that were stable in r²SCAN or might become so, and the hybrid hasn't tested any other charge. The valence-band top is the perfect cell's highest level, moved by r²SCAN's step from its k-point to the true top, and the gap of 1.2 eV is HSE06's by our DFT code.", "A carrier is widely spread in the hybrid. In so small a cell its exchange with itself and the size correction then make its level too deep, so that isn't settled. In our tests such acceptors came out 0.15 to 0.35 eV deeper than measured.", "As the Fermi level rises through the gap, the defect's charge seems to go from 0 to −1. (0/−1) isn't settled, and came out 1.10 eV above the valence-band top and 0.05 eV below the conduction-band bottom. No positive state was found to be stable in the gap.", "Counting from the valence-band top, the study from r²SCAN's energies, in the same gap, has (0/−1) shallow, under 0.01 eV from the valence-band top by a hydrogen-like model.", "At a charge of −1, it has 2 Fe at 2.29 Å and 2 P at 2.30 to 2.38 Å, where P had 2 Fe at 2.23 Å and 2 P at 2.31 to 2.34 Å. At a charge of 0, with one unpaired electron and 82% of the atoms' spin on four Ce and three Fe, it has 2 Fe at 2.29 Å and 2 P at 2.31 to 2.39 Å, where P had 2 Fe at 2.23 Å and 2 P at 2.31 to 2.34 Å.", "At a charge of 0 a carrier has a wide orbital, which in so small a cell gains up to 0.14 eV too much by exchange with itself, so it may be bound that much less.", "At a charge of 0 the host's own atoms have taken moments in the hybrid, which the runs without spin lack. That can make it far too stable, so these levels and energies can't be trusted. Much of the conduction-band bottom lies on Ce, whose 4f levels r²SCAN misplaces, so the defect's levels are less sure than usual.", "The remaining notes are on the crystal's structure and ground state.", "At its size, the gap in r²SCAN is typically 20 to 40% too narrow, by our tests, and can be under half the real one."], "on_the_method": {"known_error": "Only two deep acceptors' levels were checked, which were 0.06 and 0.13 eV deeper than measured."}}, "run_times": {"this_property": ["Our DFT code, r²SCAN single point (17 atoms, 4×4×4 k-mesh): 22 s on 4 vCPUs (Intel Xeon Platinum 8175M).", "Our DFT code, HSE06 single point with band energies (17 atoms, 4×4×4 k-mesh, bands at 1 k-point): 54 s on 16 vCPUs (Intel Xeon).", "Our DFT code, r²SCAN single point with band energies (17 atoms, 5×5×5 k-mesh, bands at 4 k-points): 10 s on 4 vCPUs (Intel Xeon).", "Our DFT code, r²SCAN DFPT Γ-point phonons, permittivity and Born charges with their ground state (17 atoms, 6×6×6 k-mesh, 8×8×8 k-mesh for the field's response in a reduced basis): 9.9 min on 16 vCPUs (AMD EPYC).", "pydefect, finite-size charge corrections, 9 runs: 2 to 3 s each on 4 vCPUs (AMD EPYC), summing to 22 s.", "Its runs, timed or not, include those on the perfect crystal, and the semilocal search for the defect's structures."]}}